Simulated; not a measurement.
{"formula": "C13H17ClN2O3S", "space_group": "P-1", "property": "orbital make-up of the electronic states", "method": {"name": "r²SCAN+rVV10, with Löwdin's projections of the states", "program": "our DFT code", "known_error": "In our tests on 61 crystals, our DFT code and VASP agreed within 0.05 eV on a centre and 1 point on a share nine times in ten, but another choice of orbitals often changes a share by 10 to 60% of itself, and typically moves a centre by 0.1 eV, or by 0.3 for an early metal's d and 0.7 for a metal's p."}, "notes": ["Our DFT code projects the states on free atoms' orbitals, made orthogonal by Löwdin's method, and our own script averages over energy, so counts and shares are approximate.", "A shell's centre is the mean energy of the middle 80% of its filled states, over all its element's atoms, and its marks are the means around their 10% and 90% points. Its count includes its share of the bonds, so a formally empty shell has one too.", "Energies are from the valence-band top, and states are counted down to −12 eV. A shell may have gaps between its marks, so its centre is a mean and needn't be a level. Weight in a distant band can pull a mark far out, and the centre too.", "The shares of the highest filled and the lowest empty state are means over any states that are degenerate with them. Those within 0.3 eV can differ, since a flatter band nearby can outweigh that state.", "The rest of the states lies in shells that aren't named, such as most elements' outer s, or in no orbital, as between the atoms.", "The remaining notes are on the crystal's structure and ground state.", "In a crystal of molecules, the gap in r²SCAN+rVV10 was typically 35 to 45% narrower than by G₀W₀ in our tests."], "caution": "Some of these results are doubtful; see the notes after them.", "values": {"filled_shells": {"C 2p": {"electrons_per_atom": 2.6, "centre_eV": -5.85, "lower_mark_eV": -9.3, "upper_mark_eV": -2.2}, "H 1s": {"electrons_per_atom": 0.6, "centre_eV": -6.21, "lower_mark_eV": -10.0, "upper_mark_eV": -3.4}, "O 2p": {"electrons_per_atom": 4.3, "centre_eV": -4.84, "lower_mark_eV": -8.4, "upper_mark_eV": -1.7}, "N 2p": {"electrons_per_atom": 3.4, "centre_eV": -6.65, "lower_mark_eV": -10.7, "upper_mark_eV": -1.8}, "S 3p": {"electrons_per_atom": 4.4, "centre_eV": -2.04, "lower_mark_eV": -5.6, "upper_mark_eV": -0.8}, "Cl 3p": {"electrons_per_atom": 5.2, "centre_eV": -3.51, "lower_mark_eV": -6.5, "upper_mark_eV": -2.4}}, "shares_within_0.3_eV_of_the_valence_band_top_percent": {"C 2p": 54, "O 2p": 28, "S 3p": 9, "N 2p": 5, "H 1s": 3, "the rest": 1}, "shares_within_0.3_eV_of_the_conduction_band_bottom_percent": {"C 2p": 63, "S 3p": 13, "O 2p": 10, "N 2p": 7, "H 1s": 3, "the rest": 5}, "shares_of_the_highest_filled_state_percent": {"C 2p": 51, "O 2p": 27, "S 3p": 14, "N 2p": 5, "H 1s": 2, "the rest": 1}, "shares_of_the_lowest_empty_state_percent": {"C 2p": 67, "S 3p": 13, "O 2p": 7, "N 2p": 6, "H 1s": 1, "the rest": 5}}, "structure": {"cell": {"a": 7.37, "b": 9.052, "c": 10.654, "alpha": 98.73, "beta": 99.39, "gamma": 100.93}, "sites": [["C", "2i", 0.0061, 0.1918, 0.0469], ["C", "2i", 0.028, 0.7143, 0.8323], ["C", "2i", 0.0564, 0.2849, 0.9465], ["C", "2i", 0.0819, 0.81, 0.7345], ["C", "2i", 0.1498, 0.7702, 0.511], ["C", "2i", 0.2792, 0.0102, 0.4371], ["C", "2i", 0.3086, 0.1697, 0.4781], ["C", "2i", 0.3296, 0.9524, 0.322], ["C", "2i", 0.3348, 0.3747, 0.6527], ["C", "2i", 0.3797, 0.2676, 0.4005], ["C", "2i", 0.4045, 0.0522, 0.2469], ["C", "2i", 0.4267, 0.2099, 0.2848], ["C", "2i", 0.4825, 0.8501, 0.1109], ["H", "2i", 0.0489, 0.651, 0.0835], ["H", "2i", 0.0412, 0.6073, 0.6061], ["H", "2i", 0.0812, 0.2135, 0.8619], ["H", "2i", 0.098, 0.3742, 0.2141], ["H", "2i", 0.1213, 0.8956, 0.9989], ["H", "2i", 0.117, 0.1312, 0.0735], ["H", "2i", 0.1405, 0.653, 0.8563], ["H", "2i", 0.1902, 0.9834, 0.6069], ["H", "2i", 0.2749, 0.4498, 0.5942], ["H", "2i", 0.2924, 0.3891, 0.7461], ["H", "2i", 0.3109, 0.8303, 0.2936], ["H", "2i", 0.3483, 0.767, 0.0946], ["H", "2i", 0.3986, 0.3901, 0.4304], ["H", "2i", 0.4206, 0.1698, 0.8075], ["H", "2i", 0.4888, 0.4019, 0.666], ["H", "2i", 0.4817, 0.286, 0.2238], ["H", "2i", 0.4581, 0.1611, 0.9758], ["O", "2i", 0.1174, 0.9502, 0.7559], ["O", "2i", 0.2625, 0.2174, 0.594], ["O", "2i", 0.4577, 0.0035, 0.1341], ["N", "2i", 0.0907, 0.7232, 0.6182], ["N", "2i", 0.2054, 0.9217, 0.5214], ["S", "2i", 0.1448, 0.6319, 0.3848], ["Cl", "2i", 0.274, 0.4296, 0.009]], "relaxed_in": "r²SCAN+rVV10", "starting_structure": "a measured one from the Crystallography Open Database"}, "ground_state": {"method": "r²SCAN+rVV10", "program": "our DFT code", "energy_above_hull_meV_per_atom": 218, "magnetic_order": "none"}, "notes_on_the_results": {"notes": ["What a shell has below the lowest energy that is counted, as in the 2s bands of N, O and F, is left out, so its count can be short. That limit may run through a band here, so the marks and centres of H 1s and N 2p may depend on it.", "The remaining notes are on the crystal's structure and ground state.", "Its volume ends 8% smaller than in the measured structure from which it began. The calculation leaves out thermal and zero-point expansion."]}, "run_times": {"this_property": ["Our DFT code, r²SCAN+rVV10 single point with density of states (74 atoms, 36 k-points, 336-point k-mesh for the density of states): 5.1 min on 16 vCPUs (Intel Xeon)."]}}